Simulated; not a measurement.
{"formula": "Tl3TcBr7", "space_group": "Cm", "property": "effective masses", "method": {"name": "r²SCAN+rVV10 without spin–orbit coupling or phonons, as the bare bands' conductivity masses, averaged over each edge's carriers at 300 K", "program": "The DFT code and BoltzTraP2 26.3.1"}, "notes": ["A carrier's mass is the harmonic mean over directions.", "The distance to the next band is the least at one k-point, among the states within 0.1 eV of the edge.", "Spin–orbit coupling on its heavy atoms can change the masses markedly.", "The moments are held in their order, which a real crystal may have lost at 300 K. Another order, even of nearly the same energy, can halve or double a heavy mass.", "The remaining notes are on the crystal's structure and ground state.", "Without a U, the gap in r²SCAN+rVV10 of a compound with moments on an open d shell can be several times too narrow.", "r²SCAN+rVV10 can choose the wrong magnetic order, or give one to a crystal that really has none."], "caution": "Some of these results are doubtful; see the notes after them.", "structure": {"cell": {"a": 9.956, "b": 10.409, "c": 7.479, "beta": 112.04}, "sites": [["Tl", "2a", 0, 0, 0], ["Tl", "4b", 0.0235, 0.2541, 0.4269], ["Tc", "2a", 0.5169, 0, 0.9183], ["Br", "2a", 0.371, 0, 0.1312], ["Br", "2a", 0.6609, 0, 0.7037], ["Br", "2a", 0.9851, 0, 0.6052], ["Br", "4b", 0.1853, 0.3265, 0.117], ["Br", "4b", 0.3578, 0.1743, 0.7155]], "relaxed_in": "r²SCAN+rVV10", "starting_structure": "a calculated one from the Alexandria database"}, "values": {"electron_mass_mₑ": 6.0, "electron_masses_by_direction_mₑ": {"at 8° from [101]": 4.0, "along b": 6.9, "at 9° from [10−1]": 9.1}, "electron_density_of_states_mass_mₑ": 7.0, "effective_density_of_conduction_states_at_300_K_per_cm3": 4.6e+20, "distance_to_the_next_conduction_band_of_its_spin_eV": 0.0, "hole_mass_mₑ": 3.0, "hole_masses_by_direction_mₑ": {"along b": 1.5, "at 2° from c": 3.1, "at 2° from the normal to the bc plane": 32}, "hole_density_of_states_mass_mₑ": 4.5, "effective_density_of_valence_states_at_300_K_per_cm3": 2.4e+20, "distance_to_the_next_valence_band_of_its_spin_eV": 0.04}, "ground_state": {"method": "r²SCAN+rVV10", "program": "dft", "energy_above_hull_meV_per_atom": 78, "magnetic_order": "antiferromagnetic"}, "notes_on_the_results": {"notes": ["The magnetic cell is twice as large as the crystal's primitive cell. That folds the bands, so the next band can be the same one, brought from another wavevector.", "The remaining notes are on the crystal's structure and ground state.", "The crystal's relaxation moved far from the starting structure."], "on_the_method": {"known_error": "We have no test on magnets or on bands as narrow as its electrons', whose masses depend strongly on the functional, and whose real carriers often hop as small polarons."}}, "run_times": {"this_property": ["r²SCAN+rVV10 single point with band energies, 6 runs (22 atoms, 60 k-points, spin-polarised): from 37 s (bands at 1 k-point) to 7.4 min (bands at 257 k-points) on 16 vCPUs, summing to 19 min.", "BoltzTraP2, band interpolation and Boltzmann transport (22 atoms, 18 bands, 446 irreducible k-points): 4 s on 4 vCPUs (AMD EPYC).", "Together these used 5.0 vCPU-hours."]}}